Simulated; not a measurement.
{"formula": "Y4BiAs3", "space_group": "P6_3/mmc", "property": "Bader charges", "method": {"name": "r²SCAN+rVV10, with Bader's analysis of the density", "program": "our DFT code", "known_error": "In our tests on over 100 crystals, our DFT code's and VASP's mean charges of an element differed by 0.01 e in the median, and by about 0.3 e at most, in perchlorates, where our DFT code's match a calculation with all the electrons."}, "notes": ["Sites are numbered by element in the order of the structure's list, and are given only where an element's atoms differ by 0.05 e or more.", "A Bader charge is not an oxidation state: in a salt it's usually smaller, and in an alloy it also counts how the atoms share the space.", "Our own script averages the atoms' charges, and gives any maximum of the density on a bond between two like atoms of a non-metal or metalloid to those atoms.", "Electrons between the atoms, as in an electride, count as an atom's unless the density has a maximum there.", "The values leave out spin–orbit coupling."], "structure": {"cell": {"a": 4.157, "c": 27.838}, "sites": [["Y", "4e", 0, 0, 0.1767], ["Y", "4f", "1/3", "2/3", 0.059], ["Bi", "2c", "1/3", "2/3", 0.25], ["As", "2a", 0, 0, 0], ["As", "4f", "1/3", "2/3", 0.6197]], "relaxed_in": "r²SCAN+rVV10", "starting_structure": "a calculated one from the Alexandria database"}, "values": {"mean_charges_e": {"Y": 1.78, "Bi": -1.53, "As": -1.86}, "charges_of_unlike_sites_e": {"Y1": 1.74, "Y2": 1.82}, "mean_basin_volumes_Å3": {"Y": 16.0, "Bi": 41.9, "As": 34.1}}, "ground_state": {"method": "r²SCAN+rVV10", "program": "our DFT code", "energy_above_hull_meV_per_atom": 23, "magnetic_order": "none"}, "run_times": {"this_property": ["Our DFT code, r²SCAN+rVV10 single point with Bader charges (16 atoms, 288 k-points): 17 s on 16 vCPUs (AMD EPYC)."]}}